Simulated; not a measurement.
{"formula": "PbTiO3", "space_group": "C2/c", "property": "effective masses", "method": {"name": "r²SCAN without spin–orbit coupling or phonons, as the bare bands' conductivity masses, averaged over each edge's carriers at 300 K", "program": "The DFT code and BoltzTraP2 26.3.1", "known_error": "In our tests against HSE06 with spin–orbit coupling, r²SCAN's mean masses were 8% off for the electrons of 12 semiconductors and 13% off for the holes of nine, which were mostly too light."}, "notes": ["A carrier's mass is the harmonic mean over directions.", "The distance to the next band is the least at one k-point, among the states within 0.1 eV of the edge.", "Spin–orbit coupling on its heavy atoms can change the masses markedly.", "Coordinates of k are in the reciprocal axes of the conventional cell.", "The remaining notes are on the crystal's structure and ground state.", "In a wide-gap oxide of Ti, V, Nb, Ta, Mo or W, the gap in r²SCAN is typically 0 to 15% below the measured edge of absorption, by our tests."], "caution": "Some of these results are doubtful; see the notes after them.", "values": {"electron_mass_mₑ": 2.0, "electron_masses_by_direction_mₑ": {"at 23° from the normal to the ab plane": 1.2, "at 4° from [101]": 2.1, "along b": 5.9}, "electron_density_of_states_mass_mₑ": 3.1, "effective_density_of_conduction_states_at_300_K_per_cm3": 1.4e+20, "conduction_bottom_at": "near k = (0.66, 0.04, −0.46)", "distance_to_the_next_conduction_band_eV": 0.04, "hole_mass_mₑ": 1.5, "hole_masses_by_direction_mₑ": {"at 3° from a": 0.92, "along b": 2.1, "at 3° from the normal to the ab plane": 2.6}, "hole_density_of_states_mass_mₑ": 2.8, "effective_density_of_valence_states_at_300_K_per_cm3": 1.2e+20, "valence_top_at": "zone-boundary point k = (0, 1, 0)", "distance_to_the_next_valence_band_eV": 0.0}, "structure": {"cell": {"a": 10.282, "b": 11.968, "c": 5.163, "beta": 88.39}, "sites": [["Pb", "8f", 0.1973, 0.1523, 0.2499], ["Ti", "4e", 0, 0.4304, 0.25], ["Ti", "4e", 0, 0.6977, 0.25], ["O", "8f", 0.0962, 0.4388, 0.9158], ["O", "8f", 0.102, 0.323, 0.4198], ["O", "8f", 0.1381, 0.2159, 0.8516]], "relaxed_in": "r²SCAN", "starting_structure": "a calculated one from the Alexandria database"}, "ground_state": {"method": "r²SCAN", "program": "dft", "energy_above_hull_meV_per_atom": 44, "magnetic_order": "none"}, "notes_on_the_results": {"notes": ["HSE06 puts the valence top near k = (0.81, 0.06, 0.25), so the holes' masses may differ from these.", "The remaining notes are on the crystal's structure and ground state.", "The crystal's relaxation moved far from the starting structure.", "The crystal lies 44 meV per atom above another structure of this formula, a measured one (COD 2107521) in space group P4mm."]}, "run_times": {"this_property": ["r²SCAN single point with band energies, 6 runs (20 atoms, 30 k-points): from 10 s (bands at 51 k-points) to 28 s (bands at 320 k-points) on 16 vCPUs (AMD EPYC), summing to 2.1 min.", "r²SCAN single point with band energies (20 atoms, 30 k-points, bands at 1 k-point): 11 s on 4 vCPUs (AMD EPYC).", "BoltzTraP2, band interpolation and Boltzmann transport (20 atoms, 8 bands, 666 irreducible k-points): 29 s on 4 vCPUs (AMD EPYC).", "Together these used 36 vCPU-minutes."]}}